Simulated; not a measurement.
{"formula": "Zr2Ni3Si5", "space_group": "Ibam", "property": "relaxed structure and formation energy", "method": {"name": "r²SCAN", "program": "dft", "known_error": "On alloys and other crystals with few anions or none in our tests, it missed measured formation enthalpies by 0.05 eV per atom and volumes by 1.5% on average. Its competing phases and elements may have used any of our builds. Put on one zero, their energies agreed within 0.13 meV per atom in nine of ten, but about one magnetic run in fifty ended in another state."}, "notes": ["A learned potential took the relaxation's first steps, and DFT finished it. No distortion of lower symmetry was looked for, except any that an order of spins or orbitals brings, so the crystal may be unstable against one.", "The hull is built from a list of measured and predicted phases of these elements, in the same method. Most of those were relaxed by a learned potential and then loosely by DFT, which in a few left the potential's cell as it was.", "In our tests the cohesive energies of 22 transition metals missed by 0.4 eV per atom on average, and a compound carries its elements' errors in proportion.", "The states at the Fermi level are averaged over about 0.1 eV.", "A label such as Ni1 counts that element's sites, in the structure's order.", "The formation energy is relative to ω-Zr (lower in r²SCAN than its usual form), ferromagnetic fcc Ni and diamond Si.", "Our list of phases has no other structure of this formula, so none was compared."], "values": {"formation_energy_eV_per_atom": -0.689, "energy_above_hull_meV_per_atom": 52, "cohesive_energy_eV_per_atom": 5.56, "band_gap_eV": 0.0, "states_at_fermi_level_per_eV_per_atom": 0.23, "unenhanced_sommerfeld_coefficient_mJ_per_K2_per_mol_of_atoms": 0.55, "density_g_per_cm3": 6.01, "volume_Å3_per_atom": 13.78, "magnetic_order": "none", "dimensions_of_bonding": 3, "is_polar": false, "nearest_neighbours_Å": {"Ni–Si": 2.18, "Zr–Si": 2.73}, "neighbours": {"Zr": "10 Si at 2.73 to 3.06 Å and 6 Ni at 2.86 to 3.19 Å", "Ni1": "6 Si (4 at 2.32 and 2 at 2.46 Å), 2 Ni at 2.73 Å and 4 Zr at 3.19 Å [distorted cuboctahedron]", "Ni2": "5 Si (1 at 2.18, 2 at 2.25 and 2 at 2.27 Å) and 4 Zr (1 at 2.86, 2 at 2.96 and 1 at 3.05 Å)", "Si1": "4 Ni at 2.27 Å, 4 Si (2 at 2.73 and 2 at 2.85 Å) and 4 Zr at 2.96 Å", "Si2": "3 Ni (2 at 2.25 and 1 at 2.46 Å), 2 Si at 2.42 Å and 4 Zr (2 at 2.99 and 2 at 3.06 Å) [3 more Si at 2.73 to 2.85 Å]", "Si3": "3 Ni (1 at 2.18 and 2 at 2.32 Å), 2 Si at 2.42 Å and 4 Zr (1 at 2.73, 1 at 2.87 and 2 at 2.93 Å)"}, "shortest_distances_of_other_pairs_Å": {"Zr–Zr": 3.73}, "lowest_mixture_of_other_formulas": [{"formula": "ZrNi2Si3", "space_group": "I4/mmm", "share_of_atoms": 0.9, "formation_energy_eV_per_atom": -0.715, "structure_is_from": "Alexandria"}, {"formula": "ZrSi", "space_group": "Cmcm", "share_of_atoms": 0.1, "formation_energy_eV_per_atom": -0.98, "structure_is_from": "the Materials Project"}], "energy_above_that_mixture_meV_per_atom": 52}, "structure": {"cell": {"a": 9.495, "b": 10.62, "c": 5.465}, "sites": [["Zr", "8j", 0.2341, 0.3688, 0], ["Ni", "4a", 0, 0, 0.25], ["Ni", "8j", 0.1151, 0.6357, 0], ["Si", "4b", 0.5, 0, 0.25], ["Si", "8g", 0, 0.2314, 0.25], ["Si", "8j", 0.1574, 0.1069, 0]], "relaxed_in": "r²SCAN", "before_relaxation": {"source": "a calculated one from the Alexandria database", "space_group": "Ibam", "cell": {"a": 9.568, "b": 10.712, "c": 5.498}, "sites": [["Zr", "8j", 0.2346, 0.3691, 0], ["Ni", "4a", 0, 0, 0.25], ["Ni", "8j", 0.1147, 0.6362, 0], ["Si", "4b", 0.5, 0, 0.25], ["Si", "8g", 0, 0.2304, 0.25], ["Si", "8j", 0.1581, 0.1069, 0]]}}, "notes_on_the_results": {"notes": ["The relaxed crystal is itself among the listed phases, one from Alexandria.", "No lower state came from starting with parallel or opposed spins.", "It has no gap, as the valence and conduction bands overlap, by at least 0.57 eV."]}, "run_times": {"relaxation_and_ground_state": ["The learned potential PET-OMat, first guess at the structure, which DFT may not use (20 atoms): 8 s on 4 vCPUs (AMD EPYC).", "r²SCAN single point, 2 runs (20 atoms): 17 s (144 k-points, light settings) and 23 s (45 k-points, spin-polarised) on 4 vCPUs (AMD EPYC).", "r²SCAN single point, 9 runs: from 11 s (20 atoms, 144 k-points, spin-polarised, light settings) to 30 s (40 atoms, 72 k-points, spin-polarised, light settings) on 16 vCPUs (AMD EPYC), summing to 2.5 min.", "r²SCAN relaxation (20 atoms, 144 k-points, 6 steps): 17 s on 16 vCPUs (AMD EPYC).", "r²SCAN single point with band energies, 4 runs (20 atoms, 192 k-points): from 12 s (bands at 26 k-points) to 64 s (bands at 452 k-points) on 16 vCPUs (AMD EPYC), summing to 1.8 min.", "Together these used 78 vCPU-minutes."]}}